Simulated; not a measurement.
{"formula": "Sc4AgGa3", "space_group": "P4/mmm", "property": "orbital make-up of the electronic states", "method": {"name": "r²SCAN, with Löwdin's projections of the states", "program": "our DFT code", "known_error": "In our tests on 61 crystals, our DFT code and VASP agreed within 0.05 eV on a centre and 1 point on a share nine times in ten, but another choice of orbitals often changes a share by 10 to 60% of itself, and typically moves a centre by 0.1 eV, or by 0.3 for an early metal's d and 0.7 for a metal's p."}, "notes": ["Our DFT code projects the states on free atoms' orbitals, made orthogonal by Löwdin's method, and our own script averages over energy, so counts and shares are approximate.", "A shell's centre is the mean energy of the middle 80% of its filled states, over all its element's atoms, and its marks are the means around their 10% and 90% points. Its count includes its share of the bonds, so a formally empty shell has one too.", "Energies are from the Fermi level, and states are counted down to −12 eV, or −17 for Sc 3d, Ga 4s and Ga 4p. A shell may have gaps between its marks, so its centre is a mean and needn't be a level. Weight in a distant band can pull a mark far out, and the centre too.", "Densities of states are of both spins, and are converged to about 5%, except beside narrow peaks and in dips. Those at the Fermi level are averaged over about 0.1 eV, so beside a steep edge they take in its tail.", "The rest of the states lies in shells that aren't named, such as most elements' outer s, or in no orbital, as between the atoms. Most metals' empty p shells aren't projected on, so their neighbours' counts and shares take in part of that weight.", "The d shell of Sc is wide enough to take in part of the neighbours' states, so its weight in the filled states and at the Fermi level can be too high."], "values": {"filled_shells": {"Sc 3d": {"electrons_per_atom": 1.9, "centre_eV": -1.9, "lower_mark_eV": -5.7, "upper_mark_eV": -0.2}, "Ag 4d": {"electrons_per_atom": 9.7, "centre_eV": -5.45, "lower_mark_eV": -5.7, "upper_mark_eV": -4.8}, "Ga 4s": {"electrons_per_atom": 1.3, "centre_eV": -6.64, "lower_mark_eV": -8.3, "upper_mark_eV": -3.4}, "Ga 4p": {"electrons_per_atom": 2.6, "centre_eV": -2.46, "lower_mark_eV": -5.7, "upper_mark_eV": -0.8}}, "states_at_the_fermi_level_per_eV_per_atom": 0.58, "mean_states_per_eV_per_atom_in_ranges_from_the_fermi_level": {"−1.5 to 0 eV": 0.52, "−0.3 to 0 eV": 0.53, "0 to 0.3 eV": 0.64, "0 to 1.5 eV": 1.01}, "shares_at_the_fermi_level_percent": {"Sc 3d": 80, "Ga 4p": 10, "Ag 4d": 2, "Ga 4s": 1, "the rest": 7}, "states_at_the_fermi_level_per_eV_per_atom_of_its_element": {"Sc 3d": 0.94, "Ag 4d": 0.089, "Ga 4s": 0.014, "Ga 4p": 0.15}}, "structure": {"cell": {"a": 4.735, "c": 6.786}, "sites": [["Sc", "4i", 0, 0.5, 0.2532], ["Ag", "1a", 0, 0, 0], ["Ga", "1b", 0, 0, 0.5], ["Ga", "1c", 0.5, 0.5, 0], ["Ga", "1d", 0.5, 0.5, 0.5]], "relaxed_in": "r²SCAN", "starting_structure": "a calculated one from the Alexandria database"}, "ground_state": {"method": "r²SCAN", "program": "our DFT code", "energy_above_hull_meV_per_atom": 28, "magnetic_order": "none"}, "notes_on_the_results": {"notes": ["Within 1.5 eV of the Fermi level the density of states, per eV and atom and averaged over about 0.1 eV, is highest (1.52) at +0.85 eV. Within 1.5 eV of the Fermi level it is lowest (0.37) at −0.90 eV."]}, "run_times": {"this_property": ["Our DFT code, r²SCAN single point with density of states (8 atoms, 384 k-points, 1,960-point k-mesh for the density of states): 15 s on 16 vCPUs (AMD EPYC)."]}}